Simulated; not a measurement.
{"formula": "NaErS2", "space_group": "R-3m", "property": "band gap", "method": {"name": "HSE06, without phonons or spin–orbit coupling", "program": "our DFT code", "known_error": "In our tests on six semiconductors with 4f electrons in the core, HSE06's gap was narrower than the measured one, mostly an edge of absorption, by 0.35 eV on average and by up to 0.6."}, "notes": ["Real 4f levels can lie within the gap, and absorb light below it.", "Coordinates of k are in the reciprocal axes of the conventional cell.", "The remaining notes are on the crystal's structure and ground state.", "Er is calculated as trivalent, with its 4f electrons held in the core, so their moment and levels are left out. Its PAW file is pslibrary's, regenerated with an added f projector that was set by agreement with VASP."], "caution": "The crystal's structure or ground state is in some doubt; see the notes after the results.", "structure": {"cell": {"a": 3.931, "c": 19.821}, "sites": [["Na", "3a", 0, 0, 0], ["Er", "3b", 0, 0, 0.5], ["S", "6c", 0, 0, 0.2421]], "relaxed_in": "r²SCAN", "starting_structure": "a measured one from the Crystallography Open Database"}, "values": {"band_gap_eV": 3.25, "gap_type": "indirect", "valence_top_at": "Γ", "conduction_bottom_at": "zone-boundary point k = (0, 0.5, 1)", "least_direct_gap_eV": 4.21, "least_direct_gap_at": "zone-boundary point k = (0, 0.5, 1)"}, "ground_state": {"method": "r²SCAN", "program": "our DFT code", "energy_above_hull_meV_per_atom": 0, "band_gap_eV": 2.71, "magnetic_order_without_4f_moments": "none"}, "notes_on_the_results": {"notes": ["The remaining notes are on the crystal's structure and ground state.", "Learned potentials relaxed some other structures of this formula and put them higher, and DFT didn't calculate them, so one may still be lower."]}, "run_times": {"this_property": ["Our DFT code, HSE06 single point with band energies (4 atoms, 108 k-points, bands at 2 k-points): 11 s on 16 vCPUs (AMD EPYC)."]}}